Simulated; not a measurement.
{"series": "A molecule parts over two of the surface's atoms (the etchant: HBr; the proton's relay: none; the atoms to which its halves are drawn: a cation and As)", "what_changes": "the surface and its site", "about": "These values are gathered from the members' own records, and the series may have further members that aren't given here. A pair of members is compared in the methods that have both. The methods disagree on it if two put it in opposite orders, each by more than any stated margin, and it's otherwise too close to tell if one is within that margin. Signs are counted likewise. A percentage is null where the mean size is within the margin. Agreement between methods doesn't show that they're right.", "quantities": [{"quantity": "the adsorption energy, in eV", "methods_and_checks": ["Plane-wave PAW DFT on slabs in VASP 6.6.1, with no zero-point terms. A learned potential proposed the structures, r²SCAN+rVV10 converged them, and any other method is a single point on those. This sort of step hasn't been checked against measurements. Where 17 saddles from the same search were set against experiments, mostly for small molecules on silicon and metals, r²SCAN+rVV10's energy from the gas was off by 0.38 eV on average (70% of their mean size), and too low in 16. These checks, and any counts of repeated searches, are from calculations in our DFT code, another code. The quickest 26 of 28 steps that were searched afresh in both codes had the same sort of outcome, though in one a search found only a part of the path. Their r²SCAN+rVV10 barriers and other energies differed by a mean 0.018 eV (under 2%), and by at most 0.05 eV but for two reaction energies (0.13 and 0.28 eV), whose searches probably found different products. The other 2 weren't compared. RPBE has no dispersion term, so can put a state that dispersion binds, as it does a large adsorbed molecule, far too high. The methods' agreement is therefore also counted without it."], "members": [{"member": "bare GaAs(110); Ga and As", "r²SCAN+rVV10": -0.39, "HSE06-D3(BJ)": -0.46, "rev-vdW-DF2": -0.34, "RPBE": 0.08}, {"member": "bare In₀.₅Ga₀.₅As(110); In and As", "note": "Its own record lists a doubt.", "r²SCAN+rVV10": -0.42, "HSE06-D3(BJ)": -0.49, "rev-vdW-DF2": -0.37, "RPBE": 0.05}], "agreement": {"margin": 0.03, "all methods but RPBE": {"on_each_member's_sign": {"agree": 2, "disagree": 0}, "on_each_pair's_order": {"agree": 0, "disagree": 0, "too_close_to_tell": 1}}, "all methods": {"on_each_member's_sign": {"agree": 0, "disagree": 2}, "on_each_pair's_order": {"agree": 0, "disagree": 0, "too_close_to_tell": 1}}, "HSE06-D3(BJ) against r²SCAN+rVV10": {"on_each_member's_sign": {"agree": 2, "disagree": 0}, "on_each_pair's_order": {"agree": 0, "disagree": 0, "too_close_to_tell": 1}, "mean_difference": -0.07, "mean_absolute_difference_as_percent_of_the_mean_size": 17.3, "mean_absolute_difference_in_changes_between_members_as_percent_of_their_mean_size": null}, "rev-vdW-DF2 against r²SCAN+rVV10": {"on_each_member's_sign": {"agree": 2, "disagree": 0}, "on_each_pair's_order": {"agree": 0, "disagree": 0, "too_close_to_tell": 1}, "mean_difference": 0.05, "mean_absolute_difference_as_percent_of_the_mean_size": 12.3, "mean_absolute_difference_in_changes_between_members_as_percent_of_their_mean_size": null}, "RPBE against r²SCAN+rVV10": {"on_each_member's_sign": {"agree": 0, "disagree": 2}, "on_each_pair's_order": {"agree": 0, "disagree": 0, "too_close_to_tell": 1}, "mean_difference": 0.47, "mean_absolute_difference_as_percent_of_the_mean_size": 116.0, "mean_absolute_difference_in_changes_between_members_as_percent_of_their_mean_size": null}}}, {"quantity": "the reaction energy, in eV", "methods_and_checks": ["Plane-wave PAW DFT on slabs in VASP 6.6.1, with no zero-point terms. A learned potential proposed the structures, r²SCAN+rVV10 converged them, and any other method is a single point on those. This sort of step hasn't been checked against measurements. Where 17 saddles from the same search were set against experiments, mostly for small molecules on silicon and metals, r²SCAN+rVV10's energy from the gas was off by 0.38 eV on average (70% of their mean size), and too low in 16. These checks, and any counts of repeated searches, are from calculations in our DFT code, another code. The quickest 26 of 28 steps that were searched afresh in both codes had the same sort of outcome, though in one a search found only a part of the path. Their r²SCAN+rVV10 barriers and other energies differed by a mean 0.018 eV (under 2%), and by at most 0.05 eV but for two reaction energies (0.13 and 0.28 eV), whose searches probably found different products. The other 2 weren't compared. RPBE has no dispersion term, so can put a state that dispersion binds, as it does a large adsorbed molecule, far too high. The methods' agreement is therefore also counted without it."], "members": [{"member": "bare GaAs(110); Ga and As", "note": "Its path ends as Br (on 1 Ga) + H (on 1 As). It's to the lowest product found, which is at another bond or site than the path. The path's own is -1.24 eV in r²SCAN+rVV10.", "r²SCAN+rVV10": -1.45, "HSE06-D3(BJ)": -1.56, "rev-vdW-DF2": -1.3, "RPBE": -0.83}, {"member": "bare In₀.₅Ga₀.₅As(110); In and As", "note": "Its own record lists a doubt. Its path ends as Br (on 1 In) + H (on 1 As). It's to the lowest product found, which is at another bond or site than the path. The path's own is -1.35 eV in r²SCAN+rVV10.", "r²SCAN+rVV10": -1.47, "HSE06-D3(BJ)": -1.56, "rev-vdW-DF2": -1.32, "RPBE": -0.87}], "agreement": {"margin": 0.03, "all methods but RPBE": {"on_each_member's_sign": {"agree": 2, "disagree": 0}, "on_each_pair's_order": {"agree": 0, "disagree": 0, "too_close_to_tell": 1}}, "all methods": {"on_each_member's_sign": {"agree": 2, "disagree": 0}, "on_each_pair's_order": {"agree": 0, "disagree": 0, "too_close_to_tell": 1}}, "HSE06-D3(BJ) against r²SCAN+rVV10": {"on_each_member's_sign": {"agree": 2, "disagree": 0}, "on_each_pair's_order": {"agree": 0, "disagree": 0, "too_close_to_tell": 1}, "mean_difference": -0.1, "mean_absolute_difference_as_percent_of_the_mean_size": 6.8, "mean_absolute_difference_in_changes_between_members_as_percent_of_their_mean_size": null}, "rev-vdW-DF2 against r²SCAN+rVV10": {"on_each_member's_sign": {"agree": 2, "disagree": 0}, "on_each_pair's_order": {"agree": 0, "disagree": 0, "too_close_to_tell": 1}, "mean_difference": 0.15, "mean_absolute_difference_as_percent_of_the_mean_size": 10.3, "mean_absolute_difference_in_changes_between_members_as_percent_of_their_mean_size": null}, "RPBE against r²SCAN+rVV10": {"on_each_member's_sign": {"agree": 2, "disagree": 0}, "on_each_pair's_order": {"agree": 0, "disagree": 0, "too_close_to_tell": 1}, "mean_difference": 0.61, "mean_absolute_difference_as_percent_of_the_mean_size": 41.8, "mean_absolute_difference_in_changes_between_members_as_percent_of_their_mean_size": null}}}]}